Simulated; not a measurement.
{"step": "Ti(N(CH3)2)2Cl2* → Ti(N(CH3)2)2Cl* + Cl*", "covered_by": "Ti*, 25 in the cell, or 17.9 a nm²", "face": "Al₃Ti(110)", "about": "Part of a network of reactions for the thermal atomic layer deposition of Al3Ti on itself. The slab was cut from the crystal at rev-vdW-DF2's lattice (a = 3.833, c = 8.610 Å), and is 8.1 Å thick, with its lowest 57% of atoms held and Al outermost. In rev-vdW-DF2 it had the lowest surface energy of 23 endings of 9 low-index faces that aren't polar, each in its smallest cell, at chemical potentials midway between those of the film's equilibria with its two neighbouring solids. In rev-vdW-DF2's tests of this slab with Cl, CO and an adatom, a finer k-mesh than the energies' moved an energy of adsorption by up to 0.03 eV (1.9%), a wider cell (where the site was the same) by 0.007 eV (0.5%), and more held layers by 0.07 eV (4.5%), where the percentages are of those energies' mean size.", "method": "Plane-wave PAW DFT in our DFT code. rev-vdW-DF2 made the structures and vibrations, from starts that learned potentials proposed, and r²SCAN+rVV10, optB88-vdW and RPBE are single points on those structures. optB88-vdW is close kin to rev-vdW-DF2, so their agreement shows little. RPBE has no dispersion, so it binds large fragments too weakly, to the slab and to each other. A star marks what is adsorbed. Energies are electronic, with no zero-point energy unless they say so. PET-MAD ran with D3 dispersion. The slab is Al66Ti18, with its lowest 48 atoms held, in a cell of 1.40 nm² by 27.5 Å, with a dipole correction. Its k-mesh is 2×2 shifted for structures and 3×3 shifted for energies, which are extrapolated from a Gaussian smearing of 0.2 eV. Each energy had a search for lower electronic states. rev-vdW-DF2's also tested for a magnet, and the other methods have spin only where it found one. But r²SCAN+rVV10, which favours magnets, was tried with spin on this layer in any case. In a bond or a structure the slab's atoms are marked (s) and the layer's (l), and z is from the slab's highest atom under the layer alone. Atoms count as bonded within 1.22 times the sum of their covalent radii plus 0.1 Å, and hollows of different stacking aren't told apart. Wavenumbers are with the slab held still, so by the reduced mass the stretch of a bond to one of its atoms is too low, by up to about half where that atom is much the lighter. The layer is held still too, so the stretch of a heavy atom's bond to one of its light atoms can be several times too low. The layer serves as the surface. Its atoms stay near their places in the lowest arrangement found in which all touch the slab, and none of the slab's moves by over about 1.8 Å. Each energy is taken against that layer alone. Whatever the equation names is added to the whole layer. Whether such a layer would form, or last at a process's temperature, isn't tested here. Each reactant and product is at its lowest found, in a cell of its own with the whole layer.", "the_layer_alone_in_rev-vdW-DF2": {"copies_by_their_bonds": {"Ti to 1 Al": 11, "Ti to 4 Al and 1 Ti": 6, "Ti to 5 Al": 6, "Ti to 2 Al": 2}, "contacts_of_bonding_length_between_copies": {"Ti–Ti": 77}, "it_rebuilds_the_face": "It moves atoms of the slab by up to about 1.1 Å."}, "search": "The learned potential PET-MAD began 18 scans and 40 guesses with the bonds half made, and refined the lowest. DFT tried 3 of its lowest paths, and a lower one may exist. Moves between sites are taken to be faster than the step.", "known_errors": ["Against 15 barriers of small molecules on Ru, Rh, Ir and NiAl, derived from measurements (three are those of functionals that match molecular beams, one of them RPBE), the mean absolute error was 0.41 eV (46% of the mean size) in rev-vdW-DF2, 0.50 (55%) in r²SCAN+rVV10, 0.35 (39%) in optB88-vdW and 0.16 (18%) in RPBE. On average rev-vdW-DF2 put the 7 from the gas 0.56 eV (77%) too low, the 5 splittings on the surface 0.29 eV (31%) too low and the 3 recombinations 0.28 eV (22%) too high. In rev-vdW-DF2, 29 differences between them of over 0.2 eV (0.87 on average) were 58% off, and 86% had the right sign. So rev-vdW-DF2 missed our pass mark (0.2 eV and 25%, with differences under 50% off and 85% right in sign). RPBE met it. Trends between faces are barely tested. No measured case had a halogen, a precursor or a large ligand, or was on Mo or a silicide.", "In all 26 whole reactions that were checked against tabulated enthalpies (of metal halides, carbonyls and RuO₄), all four methods put the way from the gaseous precursor to the film too far uphill, by a mean 1.6 to 1.9 eV a molecule (47% to 57% of the mean size). Their spread doesn't show this error, and how it's shared among the steps is unknown.", "That check is of clean faces. Among spectators only two values were checked, water's binding among O on Ru and CO's barrier to burning among O on Rh (with 0.44 of a layer, against the measured 0.5), and the mean absolute error was 0.18 eV (20% of the mean size) in rev-vdW-DF2, 0.33 (37%) in r²SCAN+rVV10, 0.18 (21%) in optB88-vdW and 0.27 (30%) in RPBE. These are too few for a pass.", "A lower arrangement may exist. A fragment that is no step's reactant has seldom had such a start.", "Of 161 random states and tops on covered faces, a search twice as long from another seed found one lower by over 0.1 eV for 29 (18%), by 1.12 eV at most, and only a higher one for 25. It found one for 1 of the 2 that had none.", "In 14 random cases with no spin in the narrower cells, VASP's r²SCAN+rVV10 gave the saddles' heights over their two ends within 0.008 eV of this program's on average (1.0% of their mean size), and 0.04 eV at worst."], "outcome": "The top is a saddle that was converged on DFT's forces, with a negative curvature along its mode. DFT relaxations from its two sides gave the structures before and after it. Those could stop at 0.05 eV/Å, so either may be a shelf and no true minimum.", "top_above_the_reactants_eV": {"covered": {"rev-vdW-DF2": 0.08, "r²SCAN+rVV10": 0.07, "optB88-vdW": 0.08, "RPBE": -0.01, "range": "0.09 eV, of values near zero (0.01 eV without RPBE)"}, "clean": {"rev-vdW-DF2": 0.53, "r²SCAN+rVV10": 0.5, "optB88-vdW": 0.52, "RPBE": 0.4}}, "top_above_the_free_molecule_eV": {"covered": {"rev-vdW-DF2": -5.77, "r²SCAN+rVV10": -6.29, "optB88-vdW": -5.74, "RPBE": -3.28, "range": "3.01 eV, 57% of their mean size (0.55 eV without RPBE)", "signs": "agree"}, "clean": {"rev-vdW-DF2": -1.65, "r²SCAN+rVV10": -1.81, "optB88-vdW": -1.71, "RPBE": 0.23}}, "rise_of_the_top_from_the_clean_face_eV": {"rev-vdW-DF2": -4.12, "r²SCAN+rVV10": -4.49, "optB88-vdW": -4.02, "RPBE": -3.51, "range": "0.98 eV, 24% of their mean size (0.47 eV without RPBE)", "signs": "agree"}, "rates": {"about": "By transition-state theory, at kT/h over the highest in free energy of the top and the two sides, with no tunnelling, diffusion or count of equivalent paths. Where two fragments meet, a constant is per site, and is to be multiplied by both coverages. The adsorbate's atoms vibrate harmonically on a rigid slab, with imaginary modes and those under 50 cm⁻¹ raised to that, which understates the entropy of what is loosely bound. They leave out the layer's own vibrations and the entropy of its arrangements. The products apart have no energy here, so no rise to them is counted.", "°C": [200, 300, 400], "forward": {"rev-vdW-DF2_zero_point_change_to_the_top_eV": -0.01, "rev-vdW-DF2_prefactor_over_the_top_at_300_°C_per_s": "4.1e+12", "log10_rate_constant_per_s": {"rev-vdW-DF2": [11.8, 12.0, 12.1], "r²SCAN+rVV10": [12.0, 12.1, 12.2], "optB88-vdW": [11.9, 12.0, 12.1], "RPBE": [12.8, 12.8, 12.8], "range": [1.0, 0.8, 0.7], "range_without_RPBE": [0.2, 0.1, 0.1]}}, "from_the_gas": {"about": "Of an ideal gas that is trapped at every collision, and then either leaves or takes this step, on 15 sites a nm².", "collisions_per_site_and_s_at_10_Pa": [5600.0, 5100.0, 4700.0], "log10_chance_per_collision": {"rev-vdW-DF2": [0.0, 0.0, 0.0], "r²SCAN+rVV10": [0.0, 0.0, 0.0], "optB88-vdW": [0.0, 0.0, 0.0], "RPBE": [0.0, 0.0, 0.0], "range": [0.0, 0.0, 0.0], "range_without_RPBE": [0.0, 0.0, 0.0]}}}, "in_rev-vdW-DF2": {"apart": {"Ti(N(CH3)2)2Cl2*": "Ti to 6 Ti; C to 1 Ti (×4); H to 1 Ti (×4); N to 2 Ti (×2); Cl to 1 Ti (×2)"}, "along_the_path": {"before": {"eV_against_the_top_on_the_structures_mesh": -0.08, "parting_Ti1–Cl21_Å": 2.58, "bonded": "Ti to 6 Ti; C to 1 Ti (×4); H to 1 Ti (×4); N to 2 Ti (×2); Cl to 1 Ti (×2)"}, "top": {"eV_against_the_top_on_the_structures_mesh": 0.0, "parting_Ti1–Cl21_Å": 3.25, "bonded": "Ti to 7 Ti; C to 1 Ti (×4); H to 1 Ti (×4); N to 2 Ti (×2); Cl to 1 Ti (×2)"}, "after": {"eV_against_the_top_on_the_structures_mesh": -0.54, "parting_Ti1–Cl21_Å": 4.82, "bonded": "Ti to 7 Ti; C to 1 Ti (×4); N to 2 Ti (×2); H to 1 Ti (×3); Cl to 1 Ti; Cl to 2 Ti"}}, "at_the_top": {"bonds_to_the_slab_Å": {"Ti1–Ti(l)": [2.79, 2.83, 2.85, 2.87, 3.17, 3.34, 3.41], "C2–Ti(l)": [2.51], "H3–Ti(l)": [2.09], "N6–Ti(l)": [2.14, 2.29], "C7–Ti(l)": [2.4], "H8–Ti(l)": [2.09], "C11–Ti(l)": [2.41], "H12–Ti(l)": [2.1], "N15–Ti(l)": [2.15, 2.3], "C16–Ti(l)": [2.48], "H19–Ti(l)": [2.08], "Cl20–Ti(l)": [2.43], "Cl21–Ti(l)": [2.34]}, "own_bonds_Å": {"Ti1–N6": 2.31, "C2–N6": 1.47, "N6–C7": 1.48, "Ti1–N15": 2.31, "C11–N15": 1.48, "N15–C16": 1.48, "Ti1–Cl20": 2.58}, "bader_charge_e": -2.04, "bader_charges_e": {"Ti1": 0.86, "C2": 0.26, "N6": -1.23, "C7": 0.21, "C11": 0.22, "N15": -1.22, "C16": 0.25, "Cl20": -0.74, "Cl21": -0.73}, "work_function_eV": {"the_layer_alone": 3.64, "with_it": 3.37}, "wavenumbers_cm-1": "68i 78 83 98 137 150 164 168 176 186 194 205 212 227 238 245 255 267 275 309 316 329 344 394 398 497 503 866 866 1007 1016 1071 1073 1076 1076 1095 1099 1183 1184 1348 1349 1363 1370 1387 1390 1415 1417 1508 1509 1529 1534 2597 2615 2648 2659 2875 2877 2906 2920 2965 2966 2972 2975", "structure_Å": "Ti1 0.00 0.00 3.03; C2 -0.48 -3.03 4.38; H3 0.41 -3.46 3.83; H4 -0.05 -2.71 5.35; H5 -1.18 -3.87 4.53; N6 -1.12 -1.92 3.66; C7 -2.45 -1.72 4.28; H8 -3.10 -1.02 3.68; H9 -2.40 -1.21 5.25; H10 -2.97 -2.70 4.41; C11 2.30 2.00 4.24; H12 3.02 1.31 3.71; H13 2.73 3.02 4.28; H14 2.28 1.57 5.25; N15 0.97 2.02 3.60; C16 0.21 3.11 4.24; H17 0.84 4.01 4.37; H18 -0.22 2.80 5.21; H19 -0.69 3.43 3.65; Cl20 1.95 -1.05 4.35; Cl21 -2.56 1.47 4.38; Ti(l) -0.14 2.57 1.85; Ti(l) 1.26 0.03 0.45; Ti(l) 2.53 -1.63 2.06; Ti(l) -1.32 0.02 0.50; Ti(l) 0.01 -2.58 1.97; Ti(l) -2.69 1.74 2.06; Ti(l) 2.44 2.05 1.83; Ti(l) -2.57 -1.96 1.89"}}, "doubts": ["Some of these results are doubtful; see the notes after them."], "notes_on_the_results": {"doubts": ["Ti(N(CH3)2)2Cl2* moves distant atoms of the slab or the layer by up to 0.78 Å, so its energy may include a change of the face itself.", "Ti(N(CH3)2)2Cl2* has a moment in r²SCAN+rVV10 that differs from rev-vdW-DF2's by over 2 μB, so that energy may include the slab's own magnetism.", "Ti(N(CH3)2)2Cl2* had the program's warning on its electronic state: changed order, unconfirmed state.", "On PET-MAD 74 of 112 starts of Ti(N(CH3)2)2Cl2* broke up, so it may split as it lands. Its state is only the lowest that stayed whole.", "The top moves distant atoms of the slab or the layer by up to 0.79 Å, so its energy may include a change of the face itself.", "The top has a moment in r²SCAN+rVV10 that differs from rev-vdW-DF2's by over 2 μB, so that energy may include the slab's own magnetism.", "The top had the program's warning on its electronic state: changed order, unconfirmed state.", "The layer alone had the program's warning on its electronic state: changed order.", "The clean face's top has a moment in r²SCAN+rVV10 that differs from rev-vdW-DF2's by over 2 μB, so that energy may include the slab's own magnetism."]}, "run_times": ["a search for a fragment's layers with the learned potential PET-MAD (114 atoms): 2,484 s on 16 vCPUs (AMD EPYC).", "anneals by molecular dynamics, and relaxations with a learned potential, and not DFT (109 atoms): 107 s on one shared H100.", "relaxations with a learned potential, and not DFT (109 atoms): 1 s on one shared H100.", "rev-vdW-DF2 relaxation of a slab in our DFT code, 3 runs (109 atoms): 332 to 454 s each on 16 vCPUs (AMD EPYC, Intel Xeon).", "rev-vdW-DF2 single point on a slab in our DFT code, with a search for lower electronic states, 4 runs (109 to 130 atoms): 36 to 718 s each on 16 vCPUs (AMD EPYC, Intel Xeon).", "a search for a fragment's poses with the learned potential PET-MAD (130 atoms): 4,683 s on 16 vCPUs (Intel Xeon).", "a search for a step's saddles with the learned potential PET-MAD (130 atoms): 1,064 s on 16 vCPUs (AMD EPYC).", "rev-vdW-DF2 search for a saddle and its ends in our DFT code, with the learned potential PET-MAD choosing the steps (130 atoms): 2,689 s on 16 vCPUs (AMD EPYC).", "r²SCAN+rVV10 single point on a slab in our DFT code, with a search for lower electronic states, 2 runs (109 to 130 atoms): 204 to 441 s each on 16 vCPUs (AMD EPYC, Intel Xeon).", "optB88-vdW single point on a slab in our DFT code, with a search for lower electronic states, 2 runs (109 to 130 atoms): 60 to 128 s each on 16 vCPUs (AMD EPYC, Intel Xeon).", "RPBE single point on a slab in our DFT code, with a search for lower electronic states, 2 runs (109 to 130 atoms): 69 to 184 s each on 16 vCPUs (Intel Xeon).", "r²SCAN+rVV10 single point on a slab in our DFT code, with a search for lower electronic states, 2 runs (109 to 130 atoms): 2,015 to 4,656 s each on 32 vCPUs (AMD EPYC, Intel Xeon).", "rev-vdW-DF2 force constants of an adsorbate by finite differences in our DFT code, 4 runs (130 atoms): 780 to 1,009 s each on 16 vCPUs (AMD EPYC, Intel Xeon)."]}